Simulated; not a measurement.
{"formula": "CdGaAsS", "space_group": "R3m", "property": "electronic permittivity and Born charges", "method": {"name": "HSE06 perturbation theory, with the ions held, on the structure from r²SCAN", "program": "dft", "known_error": "In our tests of HSE06 on 19 crystals without moments, the electronic permittivity was typically 2% from the measured one, and at worst 35% too low."}, "notes": ["The indices and the reflectance, at normal incidence, hold well below the gap and above the vibrations, and the polarisability is by Clausius and Mossotti's relation. A single permittivity is a mean over directions, and the single index and the reflectance follow from the mean electronic permittivity. The principal indices are listed lowest first, and the birefringence is their spread.", "Tensors have x along a and y in the plane of a and b, and a Born tensor is that of the atom at its site's listed position, with a row for each direction of the field.", "The structure's stability wasn't tested in HSE06."], "caution": "Some of these results are doubtful; see the notes after them.", "values": {"electronic_permittivity": 7.84, "refractive_index": 2.8, "principal_refractive_indices": [2.711, 2.844, 2.844], "birefringence": 0.133, "reflectance_below_the_gap": 0.224, "electronic_polarisability_Å3_per_formula_unit": 15.9, "electronic_permittivity_tensor": [[8.09, 0, 0], [0, 8.09, 0], [0, 0, 7.35]], "born_charges_e": [{"site": "Cd", "mean": 2.13, "tensor": [[2.0, 0, 0], [0, 2.0, 0], [0, 0, 2.39]]}, {"site": "Ga", "mean": 2.41, "tensor": [[2.46, 0, 0], [0, 2.46, 0], [0, 0, 2.32]]}, {"site": "As", "mean": -2.01, "tensor": [[-2.32, 0, 0], [0, -2.32, 0], [0, 0, -1.4]]}, {"site": "S", "mean": -2.53, "tensor": [[-2.14, 0, 0], [0, -2.14, 0], [0, 0, -3.31]]}]}, "structure": {"cell": {"a": 4.05, "c": 20.212}, "sites": [["Cd", "3a", 0, 0, 0], ["Ga", "3a", 0, 0, 0.4996], ["As", "3a", 0, 0, 0.8709], ["S", "3a", 0, 0, 0.3844]], "relaxed_in": "r²SCAN", "starting_structure": "a calculated one, made by putting other elements into a structure from the Materials Project or the Crystallography Open Database and relaxing it with the learned potential PET-OMat"}, "ground_state": {"method": "r²SCAN", "program": "dft", "energy_above_hull_meV_per_atom": 12, "magnetic_order": "none"}, "notes_on_the_results": {"notes": ["Where the gap without exact exchange is narrow or closed, as it is here, HSE06's electronic permittivity can be far off.", "The remaining notes are on the crystal's structure and ground state.", "At its size, the gap in r²SCAN is typically 20 to 40% too narrow, by our tests, and can be under half the real one."]}, "run_times": {"this_property": ["HSE06 single point (4 atoms, 108 k-points): 15 s on 16 vCPUs (AMD EPYC).", "HSE06 DFPT permittivity and Born charges with their ground state (4 atoms, 108 k-points, 864-point non-uniform k-mesh for the field's response in a reduced basis, 3×3×3 k-mesh for the exact exchange in that response): 4.1 min on 32 vCPUs (AMD EPYC).", "Together these used 2.3 vCPU-hours."]}}